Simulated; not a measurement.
{"formula": "Sr2Rh2Zn", "space_group": "Immm", "property": "orbital make-up of the electronic states", "method": {"name": "r²SCAN, with Löwdin's projections of the states", "program": "our DFT code", "known_error": "In our tests on 61 crystals, our DFT code and VASP agreed within 0.05 eV on a centre and 1 point on a share nine times in ten, but another choice of orbitals often changes a share by 10 to 60% of itself, and typically moves a centre by 0.1 eV, or by 0.3 for an early metal's d and 0.7 for a metal's p."}, "notes": ["Our DFT code projects the states on free atoms' orbitals, made orthogonal by Löwdin's method, and our own script averages over energy, so counts and shares are approximate.", "A shell's centre is the mean energy of the middle 80% of its filled states, over all its element's atoms, and its marks are the means around their 10% and 90% points. Its count includes its share of the bonds, so a formally empty shell has one too.", "In our tests against measurement (in arXiv:1505.05245 and arXiv:2007.11150), r²SCAN put the d states of Zn and Cd 1.6 to 3.2 eV too high.", "Energies are from the Fermi level, and states are counted down to −12 eV, or −17 for Zn 3d. A shell may have gaps between its marks, so its centre is a mean and needn't be a level. Weight in a distant band can pull a mark far out, and the centre too.", "Densities of states are of both spins, and are converged to about 5%, except beside narrow peaks and in dips. Those at the Fermi level are averaged over about 0.1 eV, so beside a steep edge they take in its tail.", "The rest of the states lies in shells that aren't named, such as most elements' outer s, or in no orbital, as between the atoms. Most metals' empty p shells aren't projected on, so their neighbours' counts and shares take in part of that weight.", "The empty d shell of Sr is projected on for the shares, and not for the counts.", "The d shell of Sr is wide enough to take in part of the neighbours' states, so its weight at the Fermi level can be too high."], "structure": {"cell": {"a": 4.175, "b": 5.819, "c": 9.228}, "sites": [["Sr", "4i", 0, 0, 0.3007], ["Rh", "4g", 0, 0.2558, 0], ["Zn", "2b", 0, 0.5, 0.5]], "relaxed_in": "r²SCAN", "starting_structure": "a calculated one, made by putting other elements into a structure from the Materials Project or the Crystallography Open Database and relaxing it with the learned potential PET-OMat"}, "values": {"filled_shells": {"Rh 4d": {"electrons_per_atom": 8.9, "centre_eV": -1.65, "lower_mark_eV": -2.7, "upper_mark_eV": -0.6}, "Zn 3d": {"electrons_per_atom": 10.0, "centre_eV": -6.95, "lower_mark_eV": -7.0, "upper_mark_eV": -6.9}}, "states_at_the_fermi_level_per_eV_per_atom": 0.41, "mean_states_per_eV_per_atom_in_ranges_from_the_fermi_level": {"−1.5 to 0 eV": 1.26, "−0.3 to 0 eV": 0.56, "0 to 0.3 eV": 0.42, "0 to 1.5 eV": 0.45}, "shares_at_the_fermi_level_percent": {"Rh 4d": 45, "Sr 4d": 25, "Zn 3d": 1, "the rest": 29}, "states_at_the_fermi_level_per_eV_per_atom_of_its_element": {"Sr 4d": 0.26, "Rh 4d": 0.46, "Zn 3d": 0.015}}, "ground_state": {"method": "r²SCAN", "program": "our DFT code", "energy_above_hull_meV_per_atom": 0, "magnetic_order": "none"}, "notes_on_the_results": {"notes": ["Within 1.5 eV of the Fermi level the density of states, per eV and atom and averaged over about 0.1 eV, is highest (3.14) at −1.35 eV. It stays above half of that from −1.78 to −1.18 eV, which reaches beyond those 1.5 eV. Within 1.5 eV of the Fermi level it is lowest (0.39) at +0.45 eV."]}, "run_times": {"this_property": ["Our DFT code, r²SCAN single point with density of states, 2 runs (5 atoms, 9×9×9 k-mesh, 17×17×17 k-mesh for the density of states): 22 to 23 s each on 16 vCPUs (AMD EPYC).", "Of these, the runs added for the analysis of the shells (methods run: r²SCAN) used 5.9 vCPU-minutes.", "Of these, the runs added for the analysis of the Fermi level (methods run: r²SCAN) used 6.1 vCPU-minutes.", "A calculation may also rest on runs that weren't added for it."]}}